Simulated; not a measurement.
{"formula": "YScAu6", "space_group": "Pmm2", "property": "orbital make-up of the electronic states", "method": {"name": "r²SCAN, with Löwdin's projections of the states", "program": "our DFT code", "known_error": "In our tests on 61 crystals, our DFT code and VASP agreed within 0.05 eV on a centre and 1 point on a share nine times in ten, but another choice of orbitals often changes a share by 10 to 60% of itself, and typically moves a centre by 0.1 eV, or by 0.3 for an early metal's d and 0.7 for a metal's p."}, "notes": ["Our DFT code projects the states on free atoms' orbitals, made orthogonal by Löwdin's method, and our own script averages over energy, so counts and shares are approximate.", "A shell's centre is the mean energy of the middle 80% of its filled states, over all its element's atoms, and its marks are the means around their 10% and 90% points. Its count includes its share of the bonds, so a formally empty shell has one too.", "Energies are from the Fermi level, and states are counted down to −12 eV, or −17 for Y 4d and Sc 3d. A shell may have gaps between its marks, so its centre is a mean and needn't be a level. Weight in a distant band can pull a mark far out, and the centre too.", "Densities of states are of both spins, and are converged to about 5%, except beside narrow peaks and in dips. Those at the Fermi level are averaged over about 0.1 eV, so beside a steep edge they take in its tail.", "The d shells of Y and Sc are wide enough to take in part of the neighbours' states, so their weight in the filled states and at the Fermi level can be too high.", "These states are calculated without spin–orbit coupling, which would split Au 5d."], "caution": "Some of these results are doubtful; see the notes after them.", "structure": {"cell": {"a": 4.92, "b": 6.085, "c": 5.051}, "sites": [["Y", "1a", 0, 0, 0], ["Sc", "1d", 0.5, 0.5, 0.3133], ["Au", "1b", 0, 0.5, 0.0024], ["Au", "1c", 0.5, 0, 0.3328], ["Au", "2g", 0, 0.2637, 0.4958], ["Au", "2h", 0.5, 0.2559, 0.8218]], "relaxed_in": "r²SCAN", "starting_structure": "a calculated one from the Open Quantum Materials Database"}, "values": {"filled_shells": {"Y 4d": {"electrons_per_atom": 2.3, "centre_eV": -3.23, "lower_mark_eV": -6.5, "upper_mark_eV": -0.4}, "Sc 3d": {"electrons_per_atom": 1.9, "centre_eV": -2.66, "lower_mark_eV": -6.2, "upper_mark_eV": -0.2}, "Au 5d": {"electrons_per_atom": 9.7, "centre_eV": -4.68, "lower_mark_eV": -6.2, "upper_mark_eV": -3.1}}, "states_at_the_fermi_level_per_eV_per_atom": 0.37, "mean_states_per_eV_per_atom_in_ranges_from_the_fermi_level": {"−1.5 to 0 eV": 0.36, "−0.3 to 0 eV": 0.39, "0 to 0.3 eV": 0.35, "0 to 1.5 eV": 0.38}, "shares_at_the_fermi_level_percent": {"Sc 3d": 26, "Y 4d": 19, "Au 5d": 12, "the rest": 43}, "states_at_the_fermi_level_per_eV_per_atom_of_its_element": {"Y 4d": 0.54, "Sc 3d": 0.77, "Au 5d": 0.059}}, "ground_state": {"method": "r²SCAN", "program": "our DFT code", "energy_above_hull_meV_per_atom": 13, "magnetic_order": "none"}, "notes_on_the_results": {"notes": ["Within 1.5 eV of the Fermi level the density of states, per eV and atom and averaged over about 0.1 eV, is highest (0.43) at +0.65 eV. Within 1.5 eV of the Fermi level it is lowest (0.30) at −1.00 eV.", "The rest of the states lies in shells that aren't named, such as most elements' outer s, or in no orbital, as between the atoms. At the Fermi level it is so large that the named shells are a poor description. Most metals' empty p shells aren't projected on, so their neighbours' counts and shares take in part of that weight."]}, "run_times": {"this_property": ["Our DFT code, r²SCAN single point with density of states (8 atoms, 294 k-points, 2,002-point k-mesh for the density of states): 35 s on 16 vCPUs (AMD EPYC)."]}}